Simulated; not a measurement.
{"formula": "ScV3O9", "space_group": "C2/c", "property": "surface energy and band edges", "of": {"face": "(1 0 -1)", "termination": "half a plane of O, with VO at 0.62 Å, O at 1.26 Å and O at 1.79 Å beneath it as cut"}, "method": {"name": "r²SCAN on a slab, with HSE06 for the band edges that are marked so", "program": "dft", "known_error": "In our tests on ten faces, ionisation energies were on average 0.4 eV off in HSE06 and 0.8 in r²SCAN, and up to 1.1 and 1.7 too low (MgO), and seven faces' affinities 0.3 and 0.4 eV off on average, and up to 0.9 and 1.2; the surface energy is untested."}, "notes": ["The band edges are the crystal's own, and leave out the face's states in the gap.", "The cut leaves half of one plane on each side, and a face that ends in a whole plane can have very different values.", "The cut breaks 7.1 V–O (1.66 to 1.76 Å) bonds per nm², for the two new faces together.", "The slab is bare and stoichiometric. A learned potential (PET-OMat) chose its cut and starting positions, from which r²SCAN relaxed it, with its middle held. A reconstruction may have been missed.", "The remaining notes are on the crystal's structure and ground state.", "In our tests on thirteen oxides of pentavalent V, the gap in r²SCAN was from 13% narrower than the measured one to 30% wider, and more often wider."], "caution": "Some of these results are doubtful; see the notes after them.", "values": {"surface_energy_J_per_m2": 0.65, "ionisation_energy_eV": 9.43, "electron_affinity_eV": 6.45, "ionisation_energy_hse06_eV": 10.24, "electron_affinity_hse06_eV": 6.13, "gap_at_face_eV": 1.9, "filled_surface_states_above_valence_top_eV": 1.08, "tensile_surface_stress_averaged_over_directions_N_per_m": 1.2, "outer_atoms_move_out_from_slab_middle_A": {"O": 0.82}}, "structure": {"cell": {"a": 14.39, "b": 7.134, "c": 10.293, "beta": 125.99}, "sites": [["Sc", "4c", 0.25, 0.25, 0], ["V", "4e", 0, 0.4683, 0.25], ["V", "8f", 0.1172, 0.1023, 0.1774], ["O", "4a", 0, 0, 0], ["O", "8f", 0.0698, 0.3236, 0.1935], ["O", "8f", 0.0976, 0.3986, 0.9019], ["O", "8f", 0.1575, 0.0309, 0.8341], ["O", "8f", 0.2251, 0.1281, 0.1627]], "relaxed_in": "r²SCAN", "starting_structure": "a calculated one from the Alexandria database", "slab": {"atoms": 104, "thickness_A": 20.3, "surface_cell": {"a": 7.13, "b": 11.79, "gamma": 90.0}}}, "ground_state": {"method": "r²SCAN", "program": "dft", "energy_above_hull_meV_per_atom": 0, "magnetic_order": "none"}, "notes_on_the_results": {"notes": ["Relaxing forms new V–O bonds of 1.58 Å in place of severed ones.", "It moves O atoms by up to 2.2 Å, so the values are of a face that has rearranged, and may no longer end as it was cut.", "The surface energy isn't converged with thickness: a thinner slab gives 0.71 J/m².", "The surface stress isn't converged with thickness: a thinner slab gives 1.7 N/m."]}, "run_times": {"this_property": ["The learned potential PET-OMat, first guess at the structure, which DFT may not use (26 atoms): 13 s on 4 vCPUs (AMD EPYC).", "The learned potential PET-OMat, screening and relaxations of candidate slabs, 6 runs: from 2.8 min (at most 128 atoms, 1 face) to 12 min (at most 128 atoms, 13 faces) on 16 vCPUs, summing to 33 min.", "r²SCAN single point, 15 runs: from 15 s (52 atoms, 4 k-points, cell with vacuum) to 11 min (130 atoms, 35 k-points, cell with vacuum) on 16 vCPUs (AMD EPYC), summing to 40 min.", "r²SCAN single point, 5 runs (26 atoms): from 16 s (30 k-points) to 30 s (42 k-points) on 4 vCPUs (AMD EPYC), summing to 1.9 min.", "r²SCAN relaxation in a fixed cell, 4 runs (6 k-points, cell with vacuum): from 37 s (52 atoms, 8 steps) to 4.2 min (78 atoms, 9 steps) on 16 vCPUs (AMD EPYC), summing to 8.5 min.", "r²SCAN single point with band energies, 2 runs (6 k-points, bands at 14 k-points, cell with vacuum): 91 s (78 atoms) and 4.0 min (104 atoms) on 16 vCPUs.", "r²SCAN single point with band energies, 2 runs (26 atoms, bands at 1 k-point): 13 s (18 k-points) and 19 s (30 k-points) on 4 vCPUs (AMD EPYC).", "HSE06 single point with band energies (26 atoms, 30 k-points, bands at 3 k-points): 40 s on 16 vCPUs (AMD EPYC).", "HSE06 single point (52 atoms, 4 k-points, cell with vacuum): 49 min on 16 vCPUs (AMD EPYC).", "HSE06 single point (78 atoms, 4 k-points, cell with vacuum): 49 min on 32 vCPUs (AMD EPYC).", "Together these used 63 vCPU-hours.", "These runs were for 5 cuts of its faces together."]}}